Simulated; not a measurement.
{"formula": "TiPtGa", "space_group": "P6_3/mmc", "property": "dilute substitutional solute", "of": {"solute": "Hf"}, "method": {"name": "r²SCAN supercell, relaxed in a fixed cell and corrected for its strain", "program": "dft", "known_error": "In pure non-magnetic metals, plain r²SCAN missed 22 measured heats of solution by 0.13 eV on average and up to 0.5, 32 changes of volume by 0.6 Å³ and up to 3.8, with transition metals' the worst, and 18 bindings with a vacancy by 0.07 eV and up to 0.2, and all three heats at saturation were 0.3 to 0.7 eV too high; no compound was checked; no magnet was checked in this functional."}, "notes": ["One atom of Hf took the place of one of Ga or Pt in an antiferromagnetic supercell of 84 atoms that repeats every 11.5 Å, and the atoms were relaxed in the fixed cell. Each of three unlike sites was calculated.", "The values leave out spin–orbit coupling.", "The remaining notes are on the crystal's structure and ground state.", "A real form can lie above another if it is made at high pressure or temperature. DFT can also misrank two forms, as r²SCAN puts rutile above anatase, and hcp Co above bcc."], "caution": "Some of these results are doubtful; see the notes after them.", "values": {"heat_of_solution_from_its_element_eV": null, "heat_of_solution_at_saturation_eV": null, "change_of_volume_Å3_per_solute_atom": null}, "structure": {"cell": {"a": 4.365, "c": 5.558}, "sites": [["Ti", "2a", 0, 0, 0], ["Pt", "2c", "1/3", "2/3", 0.25], ["Ga", "2d", "1/3", "2/3", 0.75]], "relaxed_in": "r²SCAN", "starting_structure": "a calculated one from the Materials Project"}, "ground_state": {"method": "r²SCAN", "program": "dft", "energy_above_hull_meV_per_atom": 17, "magnetic_order": "antiferromagnetic"}, "notes_on_the_results": {"notes": ["Those differ slightly, which adds to the error of any difference between the runs, and can by itself fail a check.", "With the Hf on Ti, which might be the cheapest site, the cell gave no energy. The calculation didn't finish. With the Hf on Pt, which might be the cheapest site, the cell gave no energy. The calculation didn't finish. With the Hf on Ga, a check fails. It changes the moments of atoms over 5.0 Å away by up to 0.9 μB, so the supercell has left the crystal's magnetic state. So the numbers below are only as calculated, and none counts as a value.", "Its heat of solution on Ga is 0.53 eV, counted from hcp Hf (space group P6_3/mmc). That is for the growth of the host that favours the solute most, with a chemical potential, counted from the element at 0 K, of −0.67 eV for Ga, in equilibrium with solid TiPt (structure by analogy). The heat would be 0.54 eV on Ga and 0.74 eV on Pt, in the growth that favours each. So those differences needn't be site preferences. The Hf prefers the site of Ga to that of Pt by 0.23 eV where the host is grown poorest in Ga, and the site of Ga to that of Pt by 0.14 eV where it is poorest in Pt. At saturation the heat on Ga is 1.43 eV, with chemical potentials, counted from the elements at 0 K, of −0.88 eV for Hf and −0.65 eV for Ga, in equilibrium with solid Ti₅Ga₃ from the Materials Project, solid Ti₅Pt₃ (structure by analogy) and solid HfPtGa from the Materials Project. That heat depends on how stable solid Ti₅Pt₃ really is, for which only a predicted structure was used. The higher the heat at saturation, the less dissolves.", "With the Hf on Ga, relaxing moves the nearest atoms: 5 Pt by between 0.03 Å inwards and 0.21 Å outwards; 6 Ti by 0.06 to 0.21 Å outwards. The Hf ends 0.38 Å off the site, and as nearest neighbours has 5 Pt at 2.60 to 3.13 Å and 6 Ti at 2.91 to 3.15 Å. By the cell's stress and the host's bulk modulus, each atom of Hf would swell the crystal by 10.0 Å³, or 66% of a mean atom's volume. For the fixed cell's strain, 0.03 eV has been taken off its energy there. For a large misfit, larger cells changed the heats by up to 0.2 eV in our three tests, and may change them by more. The solute is set against the supercell relaxed without it, which lies 0.04 eV under the undistorted crystal. The Hf itself has next to no moment. The cell has a net moment of 4.16 μB.", "On Ga the Hf would change the volume by +10.0 Å³, and has 5 Pt at 2.60 to 3.09 Å and 6 Ti at 2.93 to 3.13 Å. On Pt it would change the volume by +8.0 Å³, and has 5 Ga at 2.64 to 3.09 Å and 6 Ti at 2.87 to 3.04 Å.", "No site between the atoms was calculated. Each cell that gave an energy was relaxed again after the Hf had been pushed 0.3 Å off its place, so that no symmetry could hold it. That gained no more than 0.02 eV. A lower form may still have been missed. Zero-point motion and the entropy of vibrations are left out.", "The remaining notes are on the crystal's structure and ground state.", "The crystal lies 17 meV per atom above another structure of this formula, one built by analogy with a form of HfPtGa, in space group P-62c.", "DFT often gives a metal weak moments that the real one lacks, so this one's may not be real.", "In its magnetic order, a distortion shifts atoms by up to 0.02 Å, which is averaged out in the structure that is given."]}, "run_times": {"this_property": ["Choice of a supercell: 4 s on 16 vCPUs (AMD EPYC).", "r²SCAN single point, 3 runs (12 atoms, 840 k-points, spin-polarised): 64 s to 3.3 min each on 16 vCPUs, summing to 7.3 min.", "r²SCAN single point, 5 runs (84 atoms, 120 k-points, spin-polarised): 9.8 to 30 min each on 32 vCPUs, summing to 91 min.", "r²SCAN relaxation in a fixed cell, 9 runs (84 atoms, 18 k-points, spin-polarised): from 3.7 min to 14 min (both of those: 5 steps) on 16 vCPUs, summing to 72 min.", "r²SCAN relaxation in a fixed cell, with its SCF unconverged, 4 runs (84 atoms, 18 k-points, spin-polarised): from 2.1 h to 4.4 h on 16 vCPUs, summing to 12 h.", "r²SCAN relaxation in a fixed cell, out of memory, 2 runs (84 atoms, 18 k-points, spin-polarised): 3 to 5 s each on 32 vCPUs.", "r²SCAN relaxation in a fixed cell (84 atoms, 18 k-points, spin-polarised, 19 steps): 3.2 h on 16 vCPUs (AMD EPYC).", "Together these used 318 vCPU-hours.", "Its runs, timed or not, include those on the perfect crystal, but not any shared ones behind its elements' energies and its competing phases."]}}